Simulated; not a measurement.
{"formula": "CaInGe", "space_group": "C2/m", "property": "plasma frequency and Fermi velocity", "method": {"name": "r²SCAN", "program": "The DFT code and BoltzTraP2 26.3.1", "known_error": "In our tests on 28 metals, its plasma frequencies missed the measured ones by 13% in the median and were mostly too high, most of all in the magnets Fe and FeSn, at 1.7 and 2.6 times the measured."}, "notes": ["BoltzTraP2 interpolated the bands from 1014 irreducible k-points. The sums over the Fermi surface are at 300 K, without spin–orbit coupling. The plasma frequency is Drude's, unscreened. All electrons are taken to have one mean free path λ, which isn't calculated. Correlations that make electrons heavier are left out."], "caution": "The crystal's structure or ground state is in some doubt; see the notes after the results.", "structure": {"cell": {"a": 11.231, "b": 4.329, "c": 7.353, "beta": 124.65}, "sites": [["Ca", "4i", 0.0672, 0, 0.3278], ["In", "4i", 0.3373, 0, 0.9267], ["Ge", "4i", 0.3394, 0, 0.3144]], "relaxed_in": "r²SCAN", "starting_structure": "a calculated one from the Alexandria database"}, "values": {"plasma_frequency_eV": 3.48, "rms_fermi_velocity_1e5_m_per_s": 7.06, "resistivity_times_mean_free_path_1e-16_ohm_m2": 31.3, "lowest_plasma_frequency_eV": 2.31, "highest_plasma_frequency_eV": 4.81, "resistivity_times_mean_free_path_along_best_axis_1e-16_ohm_m2": 18.0, "resistivity_times_mean_free_path_along_worst_axis_1e-16_ohm_m2": 57.3}, "ground_state": {"method": "r²SCAN", "program": "dft", "energy_above_hull_meV_per_atom": 55, "magnetic_order": "none"}, "notes_on_the_results": {"notes": ["The plasma frequency is 4.81 eV at 2° from the normal to the bc plane, 2.82 along b and 2.31 at 2° from c, with a root mean square of 3.48. On their own k-mesh, these sums have 0.23 states per eV and atom at the Fermi level.", "The resistivity times λ is 18.0 × 10⁻¹⁶ Ω m² at 2° from the normal to the bc plane, 43.5 along b and 57.3 at 2° from c, with a harmonic mean of 31.3.", "The remaining notes are on the crystal's structure and ground state.", "Another structure of this formula, one built by analogy with a form of CaGaGe, in space group P6_3/mmc, lies 6 meV per atom below the crystal."]}, "run_times": {"this_property": ["r²SCAN single point with band energies (6 atoms, 288 k-points, bands at 137 k-points): 19 s on 4 vCPUs (AMD EPYC).", "r²SCAN single point with band energies, 4 runs (6 atoms, 288 k-points): from 10 s to 17 s (both of those: bands at 320 k-points) on 16 vCPUs (AMD EPYC), summing to 52 s.", "BoltzTraP2, band interpolation and Boltzmann transport, 3 runs (6 atoms, 4 bands): from 6 s (137 irreducible k-points) to 10 s (1,014 irreducible k-points) on 4 vCPUs (AMD EPYC), summing to 24 s.", "Together these used 17 vCPU-minutes."]}}